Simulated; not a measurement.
{"formula": "C14H12N2O4SZn", "space_group": "P-1", "property": "relaxed structure and formation energy", "method": {"name": "r²SCAN+rVV10", "program": "dft", "known_error": "On molecular and organic crystals with hydrogen in our tests, none with a Hubbard U, it put 14 formation energies 0.1 eV per atom below their measured enthalpies, and made volumes 5% too small, on average. Its competing phases and elements may have used any of our builds. Put on one zero, their energies agreed within 0.13 meV per atom in nine of ten, but about one magnetic run in fifty ended in another state."}, "notes": ["The hull is built from a list of measured and predicted phases of these elements, in the same method. Most of those were relaxed by a learned potential and then loosely by DFT, which in a few left the potential's cell as it was.", "The formation energy leaves out zero-point energy, which matters with so much hydrogen.", "The cohesive energy is relative to free atoms, and not to free molecules.", "An organic compound can lie far above the hull and still keep, since its bonds change only over high barriers.", "The groups are judged by their atoms' distances, and leave out bonds to metals.", "A label such as N1 counts that element's sites, in the structure's order.", "The formation energy is relative to N₂ molecules, H₂ molecules, hcp Zn, graphite, O₂ molecules and orthorhombic S₈.", "Our list of phases has no other structure of this formula, so none was compared.", "In a crystal of molecules, the gap in r²SCAN+rVV10 was typically 35 to 45% narrower than by G₀W₀ in our tests."], "values": {"formation_energy_eV_per_atom": -0.322, "energy_above_hull_meV_per_atom": 182, "cohesive_energy_eV_per_atom": 5.08, "band_gap_eV": 2.78, "gap_is_direct": false, "least_direct_gap_eV": 2.89, "density_g_per_cm3": 1.91, "volume_Å3_per_atom": 9.45, "magnetic_order": "none", "covalent_groups_of_non_metals_per_formula_unit": {"C14H12N2": 1, "SO4": 1}, "dimensions_of_bonding": 0, "is_polar": false, "nearest_neighbours_Å": {"H–C": 1.08, "N–C": 1.33, "C–C": 1.36, "O–S": 1.45, "Zn–O": 1.92}, "neighbours": {"N1 and N2": "2 C at 1.33 to 1.36 Å (120 to 121° apart) and 1 Zn at 2.01 to 2.03 Å", "H1, H2, H3, H4, H5, H6, H7, H8, H9, H10, H11 and H12": "1 C at 1.08 to 1.09 Å", "Zn": "2 O at 1.92 and 1.93 Å and 2 N at 2.01 and 2.03 Å [ZnO₂N₂, with angles of 83 to 124°]", "C1, C2, C8, C12, C13 and C14": "1 H at 1.08 to 1.09 Å and 2 C at 1.36 to 1.43 Å (C–C–C 120 to 121°)", "C3, C4, C7 and C10": "1 N at 1.33 to 1.36 Å and 2 C at 1.41 to 1.49 Å", "C5 and C11": "3 C at 1.41 to 1.43 Å", "C6 and C9": "3 H at 1.09 Å and 1 C at 1.49 Å", "O1 and O3": "1 S at 1.52 Å and 1 Zn at 1.92 to 1.93 Å (S–O–Zn 119 to 126°)", "O2 and O4": "1 S at 1.45 to 1.46 Å", "S": "4 O (1 at 1.45, 1 at 1.46 and 2 at 1.52 Å)"}, "shortest_distances_of_other_pairs_Å": {"Zn–Zn": 3.8}, "lowest_mixture_of_other_formulas": [{"formula": "C", "share_of_atoms": 0.397}, {"formula": "(NH4)2CO3·H2O", "space_group": "Pnma", "share_of_atoms": 0.25, "formation_energy_eV_per_atom": -0.855, "structure_is_from": "OQMD"}, {"formula": "NH3·H2O", "space_group": "Pbca", "share_of_atoms": 0.206, "formation_energy_eV_per_atom": -0.675}, {"formula": "H2O", "space_group": "R-3", "share_of_atoms": 0.088, "formation_energy_eV_per_atom": -1.067, "structure_is_from": "the Materials Project"}, {"formula": "ZnS", "space_group": "F-43m", "share_of_atoms": 0.059, "formation_energy_eV_per_atom": -0.973, "structure_is_from": "the Materials Project"}], "energy_above_that_mixture_meV_per_atom": 182}, "structure": {"cell": {"a": 8.391, "b": 8.63, "c": 10.336, "alpha": 114.26, "beta": 103.21, "gamma": 97.52}, "sites": [["N", "2i", 0.0334, 0.24, 0.3646], ["N", "2i", 0.2438, 0.4545, 0.312], ["H", "2i", 0.0374, 0.3326, 0.7641], ["H", "2i", 0.1255, 0.0994, 0.8162], ["H", "2i", 0.1675, 0.9202, 0.4543], ["H", "2i", 0.1902, 0.5107, 0.0616], ["H", "2i", 0.2777, 0.9781, 0.822], ["H", "2i", 0.2778, 0.1014, 0.7217], ["H", "2i", 0.2888, 0.5987, 0.866], ["H", "2i", 0.3238, 0.3683, 0.0621], ["H", "2i", 0.4098, 0.5901, 0.1028], ["H", "2i", 0.438, 0.1203, 0.3724], ["H", "2i", 0.4788, 0.7955, 0.8177], ["H", "2i", 0.4791, 0.196, 0.6388], ["Zn", "2i", 0.0717, 0.2203, 0.1739], ["C", "2i", 0.0389, 0.3075, 0.6526], ["C", "2i", 0.0763, 0.834, 0.4699], ["C", "2i", 0.0765, 0.8672, 0.6152], ["C", "2i", 0.1471, 0.3813, 0.484], ["C", "2i", 0.1573, 0.4203, 0.6325], ["C", "2i", 0.1967, 0.0203, 0.7507], ["C", "2i", 0.2583, 0.4961, 0.4561], ["C", "2i", 0.2818, 0.5699, 0.7523], ["C", "2i", 0.3154, 0.5043, 0.1167], ["C", "2i", 0.3372, 0.56, 0.2779], ["C", "2i", 0.375, 0.6471, 0.5765], ["C", "2i", 0.3868, 0.6798, 0.7258], ["C", "2i", 0.451, 0.7175, 0.3923], ["C", "2i", 0.4718, 0.7598, 0.5397], ["O", "2i", 0.0819, 0.7412, 0.9727], ["O", "2i", 0.1906, 0.9175, 0.2412], ["O", "2i", 0.1911, 0.0549, 0.0765], ["O", "2i", 0.3844, 0.8746, 0.0933], ["S", "2i", 0.2178, 0.8967, 0.1012]], "relaxed_in": "r²SCAN+rVV10", "before_relaxation": {"source": "a measured one from the Crystallography Open Database", "space_group": "P-1", "cell": {"a": 8.772, "b": 8.804, "c": 10.428, "alpha": 113.36, "beta": 103.74, "gamma": 99.39}, "sites": [["N", "2i", 0.0375, 0.2461, 0.3651], ["N", "2i", 0.2464, 0.4504, 0.3058], ["H", "2i", 0.0488, 0.3514, 0.7521], ["H", "2i", 0.144, 0.0953, 0.7817], ["H", "2i", 0.1474, 0.8881, 0.4487], ["H", "2i", 0.2011, 0.47, 0.0559], ["H", "2i", 0.2421, 0.9742, 0.8159], ["H", "2i", 0.2807, 0.0524, 0.7118], ["H", "2i", 0.2957, 0.6153, 0.8472], ["H", "2i", 0.3474, 0.3897, 0.0702], ["H", "2i", 0.3798, 0.582, 0.0967], ["H", "2i", 0.4418, 0.1414, 0.3977], ["H", "2i", 0.4723, 0.7891, 0.7964], ["H", "2i", 0.481, 0.2186, 0.6463], ["Zn", "2i", 0.0737, 0.216, 0.1718], ["C", "2i", 0.0467, 0.3258, 0.6532], ["C", "2i", 0.0681, 0.8151, 0.4649], ["C", "2i", 0.0714, 0.8545, 0.611], ["C", "2i", 0.1521, 0.3884, 0.4818], ["C", "2i", 0.1627, 0.4342, 0.6297], ["C", "2i", 0.1956, 0.0077, 0.7417], ["C", "2i", 0.2631, 0.4976, 0.4508], ["C", "2i", 0.2865, 0.586, 0.7461], ["C", "2i", 0.3146, 0.493, 0.1087], ["C", "2i", 0.339, 0.5513, 0.2696], ["C", "2i", 0.3797, 0.6484, 0.567], ["C", "2i", 0.3902, 0.6882, 0.7164], ["C", "2i", 0.4549, 0.7075, 0.3808], ["C", "2i", 0.4768, 0.7539, 0.5269], ["O", "2i", 0.0824, 0.7482, 0.9697], ["O", "2i", 0.1662, 0.9155, 0.2345], ["O", "2i", 0.1877, 0.0565, 0.0814], ["O", "2i", 0.3676, 0.8851, 0.1113], ["S", "2i", 0.2052, 0.9002, 0.1045]]}}, "measured": ["Measured at an unlisted temperature: a = 8.772 Å, b = 8.804 Å, c = 10.428 Å, α = 113.36°, β = 103.74° and γ = 99.39° (Harvey et al., Acta Crystallographica C, 2000; COD 2011147). The relaxed volume is 6.5% smaller. In the measured cell, the relaxed fractional coordinates put every atom but H within 0.27 Å of its measured place, and every H within 0.42 Å. A measured place of H is often rough, above all where it was found with X-rays, which hardly see H and put it too near the atom that it is bonded to."], "notes_on_the_results": {"notes": ["DFT reaches this structure both by itself and after a learned potential has taken the relaxation's first steps. No distortion of lower symmetry was looked for, except any that an order of spins or orbitals brings, so the crystal may be unstable against one.", "Its volume ends 7% smaller than in the measured structure from which it began. The calculation leaves out thermal and zero-point expansion.", "Through its 2 N and 2 O, Zn shares corners with 2 S. Through its 4 O, S shares corners with 2 Zn. That count leaves out C.", "The strongest bonds, judged by their lengths, form separate Zn₂C₂₈O₈N₄H₂₄S₂ groups, and the shortest contact between those is H–O at 2.24 Å. Between atoms other than H it is C–O at 3.05 Å.", "No moments survive from a start with parallel spins.", "The band gap is indirect, from the zone-boundary point k = (0, 0.5, 0) to the zone-boundary point k = (0.5, 0.5, −0.5). The least direct gap lies at the zone-boundary point k = (0.5, −0.5, 0). Here k is in the reciprocal axes of the conventional cell."]}, "run_times": {"relaxation_and_ground_state": ["The learned potential PET-MAD, first guess at the structure, which DFT may not use (68 atoms): 69 s on 4 vCPUs (AMD EPYC).", "r²SCAN+rVV10 single point, 2 runs (68 atoms, 18 k-points, spin-polarised): 28 s each on 16 vCPUs (Intel Xeon).", "r²SCAN+rVV10 relaxation, 5 runs (68 atoms): from 23 s (12 k-points, 6 steps) to 73 s (18 k-points, 18 steps) on 16 vCPUs (Intel Xeon), summing to 3.5 min.", "r²SCAN+rVV10 single point with band energies, 3 runs (68 atoms, 18 k-points): from 12 s (bands at 15 k-points) to 30 s (bands at 96 k-points) on 16 vCPUs (AMD EPYC), summing to 69 s.", "Together these used 94 vCPU-minutes."]}}